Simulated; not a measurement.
{"formula": "SrCuScTe3", "space_group": "P2_1/m", "property": "orbital make-up of the electronic states", "method": {"name": "r²SCAN+rVV10, with Löwdin's projections of the states", "program": "our DFT code", "known_error": "In our tests on 61 crystals, our DFT code and VASP agreed within 0.05 eV on a centre and 1 point on a share nine times in ten, but another choice of orbitals often changes a share by 10 to 60% of itself, and typically moves a centre by 0.1 eV, or by 0.3 for an early metal's d and 0.7 for a metal's p."}, "notes": ["Our DFT code projects the states on free atoms' orbitals, made orthogonal by Löwdin's method, and our own script averages over energy, so counts and shares are approximate.", "A shell's centre is the mean energy of the middle 80% of its filled states, over all its element's atoms, and its marks are the means around their 10% and 90% points. Its count includes its share of the bonds, so a formally empty shell has one too.", "Energies are from the valence-band top, and states are counted down to −12 eV, or −17 for Sc 3d, Te 5s and Te 5p. A shell may have gaps between its marks, so its centre is a mean and needn't be a level. Weight in a distant band can pull a mark far out, and the centre too.", "The shares of the highest filled and the lowest empty state are means over any states that are degenerate with them. Those within 0.3 eV can differ, since a flatter band nearby can outweigh that state.", "The rest of the states lies in shells that aren't named, such as most elements' outer s, or in no orbital, as between the atoms. Most metals' empty p shells aren't projected on, so their neighbours' counts and shares take in part of that weight.", "The empty d shell of Sr is projected on for the shares, and not for the counts.", "The d shells of Sr and Sc are wide enough to take in part of the neighbours' states, so their weight in the filled states can be too high.", "These states are calculated without spin–orbit coupling, which would split Te 5p.", "The remaining notes are on the crystal's structure and ground state.", "r²SCAN+rVV10 puts Cu's and Ag's filled d levels too high, so such a compound's gap is typically 0.6 to 1.1 eV too narrow, and can close."], "caution": "The crystal's structure or ground state is in some doubt; see the notes after the results.", "values": {"filled_shells": {"Cu 3d": {"electrons_per_atom": 9.8, "centre_eV": -2.48, "lower_mark_eV": -3.7, "upper_mark_eV": -1.3}, "Sc 3d": {"electrons_per_atom": 1.7, "centre_eV": -2.76, "lower_mark_eV": null, "upper_mark_eV": -1.3}, "Te 5s": {"electrons_per_atom": 1.8, "centre_eV": -11.33, "lower_mark_eV": -11.9, "upper_mark_eV": -9.7}, "Te 5p": {"electrons_per_atom": 4.9, "centre_eV": -2.91, "lower_mark_eV": -4.6, "upper_mark_eV": -1.1}}, "shares_within_0.3_eV_of_the_valence_band_top_percent": {"Te 5p": 59, "Cu 3d": 29, "Sc 3d": 6, "Sr 4d": 4, "the rest": 2}, "shares_within_0.3_eV_of_the_conduction_band_bottom_percent": {"Sc 3d": 69, "Sr 4d": 18, "Te 5p": 6, "Cu 3d": 1, "the rest": 6}, "shares_of_the_highest_filled_state_percent": {"Te 5p": 66, "Cu 3d": 26, "Sc 3d": 4, "Sr 4d": 3, "the rest": 1}, "shares_of_the_lowest_empty_state_percent": {"Sc 3d": 65, "Sr 4d": 20, "Te 5p": 6, "Cu 3d": 2, "the rest": 7}}, "structure": {"cell": {"a": 8.759, "b": 4.228, "c": 9.541, "beta": 104.68}, "sites": [["Sr", "2e", 0.1926, 0.25, 0.2509], ["Cu", "2e", 0.0727, 0.25, 0.578], ["Sc", "2e", 0.675, 0.25, 0.1607], ["Te", "2e", 0.104, 0.25, 0.8647], ["Te", "2e", 0.5575, 0.25, 0.8408], ["Te", "2e", 0.7626, 0.25, 0.472]], "relaxed_in": "r²SCAN+rVV10", "starting_structure": "a calculated one from the Open Quantum Materials Database"}, "ground_state": {"method": "r²SCAN+rVV10", "program": "our DFT code", "energy_above_hull_meV_per_atom": 0, "magnetic_order": "none"}, "notes_on_the_results": {"notes": ["Part of Sc 3d lies far down, among the s bands, which pull its lower mark down to −7.4 eV, so that isn't given as a value.", "The remaining notes are on the crystal's structure and ground state.", "The crystal's relaxation moved far from the starting structure."]}, "run_times": {"this_property": ["Our DFT code, r²SCAN+rVV10 single point with density of states, 2 runs (12 atoms, 112 k-points, 546-point k-mesh for the density of states): 45 to 46 s each on 16 vCPUs (AMD EPYC).", "Of these, the runs added for the analysis of the shells (methods run: r²SCAN+rVV10) used 12 vCPU-minutes.", "Of these, the runs added for the analysis of the band edges (methods run: r²SCAN+rVV10) used 12 vCPU-minutes.", "A calculation may also rest on runs that weren't added for it."]}}